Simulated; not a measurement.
{"formula": "HfHSBr", "space_group": "R3m", "property": "effective masses", "method": {"name": "r²SCAN+rVV10 without spin–orbit coupling or phonons, as the bare bands' conductivity masses, averaged over each edge's carriers at 300 K", "program": "The DFT code and BoltzTraP2 26.3.1", "known_error": "In our tests against HSE06 with spin–orbit coupling, r²SCAN's mean masses were 8% off for the electrons of 12 semiconductors and 13% off for the holes of nine, which were mostly too light."}, "notes": ["A carrier's mass is the harmonic mean over directions.", "The distance to the next band is the least at one k-point, among the states within 0.1 eV of the edge.", "Coordinates of k are in the reciprocal axes of the conventional cell.", "The remaining notes are on the crystal's structure and ground state.", "The gap in r²SCAN+rVV10 is typically 20 to 30% too narrow, by our tests.", "With spin–orbit coupling a gap in r²SCAN+rVV10 is usually too narrow, so it needn't be nearer the real one than the gap without."], "structure": {"cell": {"a": 3.514, "c": 19.834}, "sites": [["Hf", "3a", 0, 0, 0], ["H", "3a", 0, 0, 0.3407], ["S", "3a", 0, 0, 0.5887], ["Br", "3a", 0, 0, 0.7649]], "relaxed_in": "r²SCAN+rVV10", "starting_structure": "a calculated one from the Alexandria database"}, "values": {"electron_mass_mₑ": 0.93, "electron_masses_by_direction_mₑ": {"in the ab plane": 1.4, "along c": 0.55}, "electron_density_of_states_mass_mₑ": 3.4, "effective_density_of_conduction_states_at_300_K_per_cm3": 1.6e+20, "conduction_bottom_at": "near k = (0.19, 0, 0.11)", "distance_to_the_next_conduction_band_eV": 0.33, "hole_mass_mₑ": 0.98, "hole_masses_by_direction_mₑ": {"in the ab plane": 0.77, "along c": 2.1}, "hole_density_of_states_mass_mₑ": 3.7, "effective_density_of_valence_states_at_300_K_per_cm3": 1.8e+20, "valence_top_at": "near k = (0.08, 0, 1.5)", "distance_to_the_next_valence_band_eV": 1.24}, "ground_state": {"method": "r²SCAN+rVV10", "program": "dft", "energy_above_hull_meV_per_atom": 0, "magnetic_order": "none"}, "run_times": {"this_property": ["r²SCAN+rVV10 single point with band energies, 6 runs (4 atoms, 196 k-points): from 6 s (bands at 2 k-points) to 14 s (bands at 233 k-points) on 4 vCPUs (AMD EPYC), summing to 57 s.", "BoltzTraP2, band interpolation and Boltzmann transport (4 atoms, 4 bands, 538 irreducible k-points): 10 s on 4 vCPUs (Intel Xeon).", "Together these used 4.5 vCPU-minutes."]}}